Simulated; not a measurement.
{"formula": "NaPO3NH3", "space_group": "P6_3", "property": "self-trapping of a carrier as a small polaron", "of": {"carrier": "electron"}, "method": {"name": "r²SCAN supercell at one k-point, searched from several distortions in PBEsol, with the carrier's self-interaction avoided by taking its energy from an orbital of the distorted, neutral cell and its forces from a run with a twentieth of it", "program": "VASP 6.6.1, with our DFT code for the permittivities", "known_error": "In 34 cases in oxides and halides, of which only three were free holes, it agreed with measurement on whether a carrier traps itself."}, "notes": ["A starting distortion around a single atom was calculated for Na, and for no other element.", "Only a few of the crystal's bonds and sites were distorted, so a trap elsewhere isn't ruled out.", "The remaining notes are on the crystal's structure and ground state.", "The gap in r²SCAN is typically 20 to 30% too narrow, by our tests."], "values": {"trapping_energy_eV": 0.0}, "structure": {"cell": {"a": 5.743, "c": 5.995}, "sites": [["Na", "2a", 0, 0, 0], ["P", "2b", "1/3", "2/3", 0.1901], ["O", "6c", 0.1495, 0.3739, 0.2485], ["N", "2b", "1/3", "2/3", 0.8923], ["H", "6c", 0.1549, 0.6473, 0.8314]], "relaxed_in": "r²SCAN", "starting_structure": "a calculated one from the Materials Project"}, "ground_state": {"method": "r²SCAN", "program": "our DFT code", "energy_above_hull_meV_per_atom": 0, "magnetic_order": "none"}, "notes_on_the_results": {"notes": ["The supercell has 108 atoms, and its images lie 9.9 Å apart. In that cell, at one mean-value k-point, away from Γ, VASP relaxed two starting distortions with PBEsol, in which none bound the electron, and then the likeliest of them with r²SCAN. In r²SCAN, at that k-point, the undistorted cell's lowest empty orbital is 49% on O, 21% on N, 14% on Na, 9% on H and 7% on P, counting only what lies within spheres about the atoms, which would miss much of it if it is s-like.", "No self-trapped electron was found. From the likeliest starting structure it spread too far to count as localised in both functionals, even when the forces that it exerts on the atoms were artificially increased. So the trapping energy is given as 0. A large polaron, wider than the cell, isn't ruled out."]}, "run_times": {"this_property": ["Our DFT code, r²SCAN single point (18 atoms, 4×4×4 k-mesh): 7 s on 4 vCPUs (AMD EPYC).", "Our DFT code, r²SCAN DFPT Γ-point phonons, permittivity and Born charges with their ground state (18 atoms, 4×4×4 k-mesh, further k-points of its own for the field's response): 21 s on 16 vCPUs (AMD EPYC)."]}}